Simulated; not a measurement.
{"formula": "Gd2W3O12", "space_group": "Pbcn", "property": "band gap", "method": {"name": "HSE06, without phonons or spin–orbit coupling, but for the values that name the coupling", "program": "dft", "known_error": "In our tests on 35 oxides of early transition metals to which it gave over 4 eV, HSE06's gap was always wider than the measured one, mostly an edge of absorption, by 1.0 eV on average."}, "notes": ["That is with the moments along c, and is only an estimate, since a magnet's band edges may be other states in the two methods.", "Coordinates of k are in the reciprocal axes of the conventional cell.", "The remaining notes are on the crystal's structure and ground state.", "r²SCAN can choose the wrong magnetic order, or give one to a crystal that really has none."], "caution": "The crystal's structure or ground state is in some doubt; see the notes after the results.", "structure": {"cell": {"a": 14.229, "b": 10.164, "c": 10.267}, "sites": [["Gd", "8d", 0.1178, 0.2492, 0.0312], ["W", "4c", 0, 0.9749, 0.25], ["W", "8d", 0.1425, 0.3905, 0.3851], ["O", "8d", 0.0343, 0.3191, 0.4329], ["O", "8d", 0.0611, 0.1256, 0.8631], ["O", "8d", 0.0818, 0.0762, 0.1665], ["O", "8d", 0.1384, 0.4371, 0.9127], ["O", "8d", 0.1607, 0.3601, 0.2167], ["O", "8d", 0.2353, 0.32, 0.4775]], "relaxed_in": "r²SCAN", "starting_structure": "a calculated one from the Materials Project"}, "values": {"band_gap_eV": 6.19, "gap_type": "indirect", "valence_top_at": "Γ", "conduction_bottom_at": "zone-boundary point k = (0, 0.5, 0)", "least_direct_gap_eV": 6.23, "least_direct_gap_at": "zone-boundary point k = (0, 0.5, 0)", "band_gap_with_spin_orbit_eV": 6.15}, "ground_state": {"method": "r²SCAN", "program": "dft", "energy_above_hull_meV_per_atom": 32, "band_gap_eV": 5.1, "band_gap_with_spin_orbit_eV": 5.06, "magnetic_order": "antiferromagnetic", "kind_of_order_is_decided_in_this_method": false}, "notes_on_the_results": {"notes": ["The gap with spin–orbit coupling is HSE06's, less the 0.04 eV that the coupling takes from the gap in r²SCAN on this structure.", "The remaining notes are on the crystal's structure and ground state.", "The crystal's relaxation began in space group P2_1/c with 68 atoms in the primitive cell, and ended within 0.03 Å of the higher symmetry of space group Pbcn.", "The crystal lies 32 meV per atom above another structure of this formula, one from the Materials Project in space group C2/c.", "The magnetic order is undecided, since the lowest states are too close to rank with confidence."]}, "run_times": {"this_property": ["HSE06 single point with band energies (68 atoms, 4 k-points, bands at 3 k-points, spin-polarised): 2.9 min on 32 vCPUs (AMD EPYC)."]}}